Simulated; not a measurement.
{"formula": "Li3AlF6", "space_group": "Pna2_1", "property": "point defect", "of": {"defect": "interstitial Li"}, "method": {"name": "r²SCAN supercell at one k-point, searched from several starting structures in PBEsol, corrected for its size, and set against HSE06's band edges", "program": "VASP 6.6.1, with our DFT code for the band edges and the permittivity, and pydefect 0.10.1 for the correction"}, "notes": ["Charges from +1 to −1 were calculated, in a supercell of 80 atoms whose images lie 9.5 Å apart. There, at one mean-value k-point, away from Γ, VASP relaxed seven defect structures with PBEsol, and then, with r²SCAN, the best at each charge that the defect held. A relaxation stops, often at its first step in the second functional, once it is predicted to gain under 4 meV more in the first or 8 meV in the second, and that gain is counted. One that runs out of steps may have up to 50 meV left. The size correction (after Kumagai and Oba) uses a static permittivity of 6.8 to 7.7 by axis.", "Only its likeliest places were calculated, so a lower one may have been missed. Only the nearest neighbours are listed, so longer bonds may be left out. HSE06 often makes so wide a gap too narrow, by a few tenths of an eV or, in the widest, by over 2 eV, so levels may lie further from one edge or both than is given, and one just inside the true gap may be missed. The edges' error also passes into the formation energies of charged states, and of those with a shallow or localised carrier.", "The remaining notes are on the crystal's structure and ground state.", "The gap of a halide in r²SCAN is typically 25 to 35% too narrow, by our tests."], "caution": "Some of these results are doubtful; see the notes after them.", "values": {"host_band_gap_eV": 10.7, "stable_charges": [1, 0], "further_charges_may_be_stable": true, "transition_levels": [{"charges": "+1/0", "above_valence_band_eV": null, "below_conduction_band_eV": null}], "formation_energy_with_fermi_level_at_valence_band_top_eV": {"+1": -6.38, "0": null, "-1": 13.75}, "formation_energy_with_fermi_level_in_mid_gap_eV": -1.03, "growth_for_these_energies": {"favours_the_defect": "most", "chemical_potentials_from_elements_at_0_K_eV": {"Li": -1.1}, "in_equilibrium_with": ["elemental Al", "solid LiF from the Materials Project"]}, "opposite_growth": {"chemical_potentials_from_elements_at_0_K_eV": {"Li": -5.33}, "in_equilibrium_with": ["F₂ gas at 1000 K and 1 bar", "solid AlF₃ from the Materials Project"], "adds_to_formation_energy_eV": 4.22}, "unpaired_electrons": {"+1": 0, "0": 1}}, "structure": {"cell": {"a": 9.433, "b": 8.188, "c": 4.853}, "sites": [["Li", "4a", 0.1041, 0.0474, 0], ["Li", "4a", 0.1253, 0.6452, 0.4892], ["Li", "4a", 0.1464, 0.4517, 0.994], ["Al", "4a", 0.1285, 0.2597, 0.496], ["F", "4a", 0.0127, 0.4101, 0.6645], ["F", "4a", 0.0241, 0.257, 0.1847], ["F", "4a", 0.0279, 0.0971, 0.6445], ["F", "4a", 0.2255, 0.4334, 0.356], ["F", "4a", 0.237, 0.2659, 0.8009], ["F", "4a", 0.2458, 0.1173, 0.3221]], "relaxed_in": "r²SCAN", "starting_structure": "a calculated one from the Materials Project"}, "ground_state": {"method": "r²SCAN", "program": "our DFT code", "energy_above_hull_meV_per_atom": 0, "magnetic_order": "none"}, "notes_on_the_results": {"notes": ["Aligned by the mean electrostatic potential, HSE06's valence-band top lies 1.13 eV below r²SCAN's, and its conduction-band bottom 0.28 eV above r²SCAN's, whose gap is 9.29 eV with the supercell's settings. Unless it is said below, a deep level stays put while those edges move, so its depth changes by that edge's shift.", "It isn't known whether the defect can turn negative.", "At a charge of +1, it has 6 F at 1.92 to 2.11 Å. At a charge of 0 the defect has the localised electron. 38% of its orbital is on one Al, with 41% in all on four F and 8% on one Li nearby. The Al's 6 bonds to F, of 1.79 to 1.84 Å, lengthen by between 0.03 and 0.83 Å.", "At a charge of −1 it or the atoms near it can rearrange, but the best such structure that was found misses being stable by 0.23 eV where it comes nearest: it has 4 F at 1.74 to 1.89 Å, and one F atom has moved 1.0 Å off its site.", "From its element at 0 K, whatever else that would form, it costs 1.11 eV less.", "The following capture's numbers are only for information, and aren't settled, since the energy of one of its two charges isn't. At a charge of 0 the defect can capture a hole from the valence-band top, which frees 9.20 eV. The atoms then move, by 5.3 amu^½ Å in mass-weighted distance, and give 4.19 eV to phonons, so the emission peaks at 5.01 eV. Of that relaxation, 0.79 eV is the correction for the cell's size, mostly for the ions' polarisation beyond it. The motion and its forces are only those within the cell. By the forces that set off that motion, the phonons' mean energy is 48 meV, and so the Huang–Rhys factor is 87. That makes the band 1.06 eV wide at half its height in the cold, and 1.24 eV at 300 K. The two states' parabolas cross 1.5 eV up, which is the classical barrier to capture without light. Any error in HSE06's gap passes into these energies.", "At a charge of 0 the electron is loosely trapped. In our tests such ones came out up to 1.1 eV deeper than in HSE06, so that charge's energy and levels aren't settled.", "These numbers aren't settled, and are only for information. With the Fermi level at the valence-band top, the formation energy came out at 2.83 eV at a charge of 0. A localised carrier's energy is from an orbital of the distorted cell without it, and moves with its band edge from r²SCAN to HSE06. Counted from the valence-band top, the runs put the level (+1/0) at 9.20 eV.", "F₂ is taken as no richer than at 1000 K and 1 bar, and all else is at 0 K. With the Fermi level less than 6.38 eV above the valence-band top its energy is below zero, so it would form until it had pushed the Fermi level back.", "Another form of this crystal is 2 meV per atom lower, so this one may be unstable to a distortion that this supercell can't hold."], "on_the_method": {"known_error": "This sort of defect wasn't checked systematically, but donors' levels deeper than 0.1 eV were 0.4 eV from measured ones on average, and anion vacancies' 0.6 eV; formation energies were 0.5 eV off for Schottky and Frenkel pairs, nearly all in halides, and a like calculation of neutral oxygen vacancies was 0.8 eV off."}}, "run_times": {"this_property": ["Our DFT code, r²SCAN single point (40 atoms, 45 k-points): 24 s on 4 vCPUs (Intel Xeon).", "Our DFT code, HSE06 single point (40 atoms, 16 k-points): 1.8 min on 16 vCPUs (AMD EPYC).", "Our DFT code, r²SCAN single point with band energies (40 atoms, 54 k-points, bands at 4 k-points): 10 s on 16 vCPUs (AMD EPYC).", "Our DFT code, r²SCAN DFPT Γ-point phonons, permittivity and Born charges with their ground state (40 atoms, 45 k-points, further k-points of its own for the field's response): 2.6 min on 16 vCPUs (AMD EPYC).", "pydefect, finite-size charge corrections, 10 runs: 2 to 3 s each on 4 vCPUs, summing to 22 s.", "Its runs, timed or not, include those on the perfect crystal, and any on an element, but not those behind its hull of competing phases."]}}